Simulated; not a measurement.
{"formula": "(H3O)SbF6", "space_group": "I2_13", "property": "Mössbauer parameters", "of": {"nucleus": "121Sb"}, "method": {"name": "r²SCAN+rVV10", "program": "dft", "known_error": "In our tests its isomer shifts missed 16 measured ones by 0.5 mm/s on average, and its quadrupole couplings missed 83 measured ones of various elements, three of them Sb's, by 10% in the median."}, "notes": ["The parameters are for atoms at rest. Velocities are for the γ ray of 37.13 keV. The coupling is eQVzz, for the ground level's tabulated quadrupole moment Q of −543 mb (Stone, IAEA, INDC(NDS)-0833, 2021).", "The isomer shift is against InSb, from the density at the nucleus by a straight line that is fitted to the measured shifts of 16 sites. In our tests that line put InSb itself at +0.47 mm/s, and not at zero. How well it ranks similar crystals hasn't been tested.", "Spin–orbit coupling is left out, which can move the gradients at and beside Sb. In our tests it moved some heavy elements' by next to nothing, and Bi's in Bi₂Se₃ by over half.", "The remaining notes are on the crystal's structure and ground state.", "In a crystal of molecules, the gap in r²SCAN+rVV10 was typically 35 to 45% narrower than by G₀W₀ in our tests."], "structure": {"cell": {"a": 9.943}, "sites": [["Sb", "8a", 0.2489, 0.2489, 0.2489], ["O", "8a", -0.0059, -0.0059, -0.0059], ["H", "24c", 0.0459, 0.4465, 0.9247], ["F", "24c", 0.1032, 0.1492, 0.3144], ["F", "24c", 0.1008, 0.3576, 0.8038]], "relaxed_in": "r²SCAN+rVV10", "starting_structure": "a measured one from the Crystallography Open Database"}, "values": {"sites": {"Sb": {"isomer_shift_mm_per_s": 10.08, "quadrupole_coupling_mm_per_s": -0.37, "Vzz_1e21_V_per_m2": 0.84, "asymmetry": 0, "Vzz_axis": "along ⟨111⟩"}}}, "ground_state": {"method": "r²SCAN+rVV10", "program": "dft", "energy_above_hull_meV_per_atom": 0, "magnetic_order": "none"}, "notes_on_the_results": {"notes": ["By Löwdin's projections, Sb's valence shell holds 0.87 s and 1.45 p electrons, of which the p orbital along the axis of Vzz holds 0.48 electrons, and the two across it 0.49 each on average. These counts move charge from anions to cations, so they compare only between sites with like neighbours, and to about 0.03 electron. In our tests an imbalance of under 0.2 electron followed the gradient poorly. In a few test crystals an s electron was worth about −19 mm/s of shift, and a p electron +1.", "The remaining notes are on the crystal's structure and ground state.", "Its volume ends 5% smaller than in the measured structure from which it began. The calculation leaves out thermal and zero-point expansion."]}, "run_times": {"this_property": ["r²SCAN+rVV10 single point with electric field gradients (44 atoms, 5×5×5 k-mesh): 14 s on 16 vCPUs (Intel Xeon).", "r²SCAN+rVV10 single point (44 atoms, 5×5×5 k-mesh): 31 s on 16 vCPUs (Intel Xeon).", "Together these used 12 vCPU-minutes."]}}